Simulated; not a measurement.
{"material": "amorphous Ge₂₄Sb₂₄Si₂₁Te₃₁", "family": "selector and phase-change alloys", "design": {"base": "Ge", "second": "Sb", "second_percent": 24, "third": "Te", "third_percent": 31, "fourth": "Si", "fourth_percent": 21}, "nominal_atomic_percent": {"Ge": 24.0, "Sb": 24.0, "Si": 21.0, "Te": 31.0}, "method": "One cell of this glass, which learned potentials quenched from the melt and DFT then relaxed. One cell's values scatter about the glass's. The melts were cooled under a load, which was chosen to bring six trial glasses near their measured densities. So fast a quench leaves more disorder than a real glass has, and the composition may really crystallise or unmix. VASP then calculated the cells in r²SCAN+rVV10 at one k-point, without spin. A cell counts as relaxed if no force is over 0.15 eV/Å. A learned potential proposes how the ions follow a strain or a field, and directions in which it slides are pinned. That can leave one cell's modulus a fifth too high. The moduli are Voigt's averages, an upper bound. Neighbours are counted within 0.4 Å of the sum of their covalent radii but not across four-membered rings, and their means are over the atoms. The mean bond length averages each kind of bond's median. The formation energy is from the elements' crystals and molecules, whose runs had their own cutoff and k-meshes, with no correction. The electrons' responses are plain r²SCAN's. The spectrum is of independent electrons on a finer mesh, with the empty bands raised by HSE06's shift. Tauc's line is fitted where α is 100,000 to 400,000 per cm. The index is at 1550 nm, from that spectrum alone. The index leaves out the defects' absorption, below the Tauc gap or under 0.25 eV in r²SCAN. A nearly gapless cell's index can be a fifth from the others'.", "check_against_measurements": {"summary": "Against measurements on chalcogenide films and glasses, this method's mean error, and its root-mean-square error in a change, were: density 3% low and 4% (32 cases, and 1 with no value); Young's modulus 14% low and 20% (32 cases); index 7% high and 11% (18 cases); dielectric constant κ 4% high and 24% (8 cases, and 2 with no value); Tauc gap 22% low and 29% (27 cases). Over amorphous materials of all sorts, they were 1% high and 2% for 50 bond lengths, and 1% high and 13% for 53 coordination numbers. Between like materials the Tauc gap did no better than predicting no change. There were too few cases to judge dielectric constant κ. No formation energy or thermal conductivity was compared.", "properties": {"density": {"bar": "met", "least_change_taken_as_resolved": "10%"}, "Young's modulus": {"bar": "missed, with an error in a change of 20%, against a bar of 13% and 44% for predicting no change", "least_change_taken_as_resolved": "22%"}, "refractive index": {"bar": "missed, with an error in a change of 11%, against a bar of 3.5% and 22% for predicting no change", "least_change_taken_as_resolved": "13%"}, "mean bond length": {"bar": "missed, with an error in a change of 2.7% among films, against a bar of 2% and 22% for predicting no change", "least_change_taken_as_resolved": "4%"}, "mean coordination number": {"bar": "missed, with an error in a change of 13% (15% among films), against a bar of 10% and 69% for predicting no change", "least_change_taken_as_resolved": "17%"}}, "failed": {"Tauc gap, between like materials": "an error in a change of 29%, against a bar of 9% and 24% for predicting no change"}}, "doubts": ["Its gap in r²SCAN is under 0.25 eV on the spectrum's finer mesh, and defect levels often inflate such a cell's ε∞, which here is 18.2."], "atoms_in_the_cell": {"Ge": 24, "Sb": 24, "Si": 21, "Te": 31}, "density_g_per_cm3": 5.018, "youngs_modulus_gpa": 32.196, "mean_coordination": 3.14, "mean_bond_length_angstrom": 2.61, "formation_energy_ev_per_atom": 0.102, "refractive_index": 4.244, "tauc_gap_ev": 0.447, "bulk_modulus_gpa": 24.35, "shear_modulus_gpa": 12.58, "electronic_dielectric_constant": 18.235, "hse06_gap_between_levels_at_gamma_ev": 0.546, "failures": [], "structure_from_the_learned_potential": {"cubic_cell_side_angstrom": 14.479, "positions_angstrom": {"Ge": [[1.208, 12.896, 12.687], [1.207, 0.603, 1.407], [13.52, 9.711, 11.893], [4.094, 14.015, 7.51], [4.306, 3.212, 8.894], [4.602, 10.947, 2.429], [13.869, 3.055, 9.398], [6.235, 6.781, 2.713], [8.943, 8.373, 8.389], [5.304, 8.937, 3.704], [1.353, 9.156, 11.188], [12.129, 6.048, 10.924], [6.604, 12.182, 1.597], [7.52, 0.128, 8.767], [1.682, 5.43, 10.785], [1.205, 8.685, 3.921], [1.657, 14.475, 7.854], [12.979, 9.148, 6.125], [13.129, 8.739, 8.51], [8.416, 8.587, 14.036], [1.277, 1.585, 9.834], [2.594, 13.341, 0.189], [0.199, 13.57, 3.281], [0.665, 1.921, 13.711]], "Sb": [[6.853, 12.169, 13.454], [3.057, 10.692, 0.315], [5.279, 11.529, 7.406], [4.692, 14.068, 13.139], [12.252, 11.004, 9.809], [10.311, 5.278, 0.894], [3.106, 4.878, 4.262], [5.961, 9.429, 13.48], [2.68, 11.482, 10.991], [1.912, 6.171, 8.24], [0.736, 0.87, 5.376], [9.728, 10.93, 8.07], [0.74, 12.193, 8.974], [2.924, 7.268, 12.321], [13.965, 4.828, 7.394], [2.818, 3.077, 6.628], [0.821, 9.2, 1.328], [5.059, 1.409, 5.881], [6.907, 0.175, 2.526], [9.866, 2.756, 9.659], [2.212, 10.294, 7.461], [6.44, 4.763, 8.704], [7.66, 9.739, 4.89], [1.875, 6.556, 0.819]], "Si": [[13.974, 4.601, 11.262], [6.423, 9.116, 10.927], [12.085, 1.476, 9.396], [2.75, 3.303, 10.713], [8.269, 6.236, 14.038], [13.681, 3.854, 13.444], [8.42, 7.864, 10.68], [0.975, 8.503, 8.881], [9.355, 9.105, 1.645], [11.993, 7.896, 12.483], [11.455, 2.341, 2.36], [12.645, 1.047, 5.692], [11.307, 3.661, 13.556], [4.518, 0.403, 3.554], [9.869, 8.917, 12.197], [10.403, 4.497, 11.534], [12.29, 6.521, 8.585], [0.358, 0.471, 11.787], [8.413, 5.726, 11.765], [13.976, 5.533, 0.575], [12.127, 7.005, 0.2]], "Te": [[12.367, 0.028, 11.44], [13.513, 3.915, 2.58], [3.348, 12.666, 4.072], [7.314, 12.569, 5.807], [6.697, 8.208, 7.068], [3.149, 2.178, 2.357], [3.127, 2.838, 13.182], [10.703, 1.431, 0.139], [11.737, 14.171, 7.609], [10.181, 6.382, 7.23], [5.014, 0.722, 9.674], [9.004, 11.471, 2.416], [11.984, 0.028, 3.433], [6.812, 11.466, 9.836], [6.47, 4.186, 11.423], [11.563, 3.358, 5.808], [6.469, 1.281, 0.007], [8.775, 7.25, 3.327], [10.002, 11.352, 11.721], [9.54, 2.904, 3.912], [10.877, 10.516, 5.481], [7.793, 2.53, 7.405], [11.864, 9.127, 1.598], [13.723, 7.087, 4.671], [8.707, 0.723, 11.126], [5.874, 4.799, 4.421], [0.387, 10.868, 5.341], [3.42, 7.866, 5.247], [4.549, 7.881, 9.795], [5.987, 5.574, 0.383], [13.652, 11.59, 13.699]]}}, "structure_relaxed_by_dft": {"cubic_cell_side_angstrom": 14.499, "positions_angstrom": {"Ge": [[1.215, 12.936, 12.652], [1.18, 0.706, 1.379], [13.566, 9.678, 11.913], [4.164, 14.137, 7.47], [4.211, 3.023, 8.728], [4.593, 10.947, 2.464], [13.929, 3.126, 9.45], [6.235, 6.709, 2.799], [8.91, 8.394, 8.508], [5.265, 8.889, 3.712], [1.363, 9.18, 11.113], [12.172, 6.095, 10.997], [6.628, 12.156, 1.661], [7.598, 0.015, 8.923], [1.772, 5.428, 10.797], [1.106, 8.663, 3.832], [1.738, 0.022, 7.967], [12.841, 9.127, 6.08], [13.178, 8.741, 8.45], [8.461, 8.546, 14.137], [1.321, 1.659, 9.877], [2.52, 13.38, 0.211], [0.331, 13.684, 3.304], [0.685, 1.966, 13.693]], "Sb": [[6.858, 12.147, 13.535], [3.055, 10.767, 0.317], [5.237, 11.576, 7.592], [4.706, 14.046, 13.254], [12.353, 10.918, 9.802], [10.362, 5.265, 0.908], [2.988, 4.738, 3.678], [5.973, 9.374, 13.659], [2.686, 11.516, 10.947], [1.95, 6.152, 8.237], [0.715, 0.906, 5.566], [9.751, 10.94, 8.391], [0.75, 12.22, 8.906], [2.971, 7.327, 12.25], [13.992, 4.871, 7.441], [2.341, 3.2, 6.163], [0.85, 9.128, 1.201], [4.869, 1.719, 5.827], [6.964, 0.119, 2.61], [9.912, 2.968, 9.572], [2.18, 10.324, 7.289], [6.508, 4.457, 8.401], [7.604, 9.723, 4.96], [1.926, 6.519, 0.665]], "Si": [[14.055, 4.677, 11.295], [6.446, 9.11, 11.069], [12.092, 1.625, 9.497], [2.88, 3.315, 10.722], [8.298, 6.18, 14.065], [13.72, 3.879, 13.451], [8.472, 7.892, 10.816], [1.017, 8.518, 8.785], [9.381, 9.066, 1.749], [12.041, 7.922, 12.57], [11.553, 2.355, 2.364], [12.623, 1.218, 5.781], [11.365, 3.658, 13.591], [4.56, 0.349, 3.634], [9.931, 8.997, 12.307], [10.47, 4.491, 11.574], [12.284, 6.548, 8.649], [0.362, 0.508, 11.78], [8.446, 5.709, 11.77], [14.037, 5.544, 0.563], [12.173, 7.009, 0.243]], "Te": [[12.38, 0.094, 11.478], [13.699, 3.829, 2.548], [3.29, 12.664, 4.076], [7.196, 12.515, 5.812], [6.618, 8.283, 7.187], [3.352, 2.085, 2.13], [3.154, 2.864, 13.222], [10.81, 1.402, 0.159], [11.796, 14.311, 7.693], [10.139, 6.417, 7.317], [5.014, 0.638, 9.73], [9.014, 11.438, 2.526], [12.053, 0.081, 3.54], [6.791, 11.489, 10.055], [6.41, 4.327, 11.215], [11.641, 3.58, 5.718], [6.591, 1.203, 0.059], [8.79, 7.183, 3.404], [10.044, 11.449, 11.92], [9.61, 2.933, 3.916], [10.805, 10.678, 5.687], [7.751, 2.121, 7.208], [11.887, 9.129, 1.669], [13.638, 7.074, 4.599], [8.783, 0.965, 11.158], [5.741, 4.609, 4.418], [0.206, 10.843, 5.243], [3.281, 7.701, 5.086], [4.565, 7.967, 9.829], [5.988, 5.55, 0.407], [13.666, 11.621, 13.66]]}}, "run_times": ["melt and quench on a learned NEP in LAMMPS, and an anneal on PET-MAD-S 1.6, 6 runs (100 atoms): 1,052 to 1,290 s each on 4 vCPUs (AMD EPYC).", "r²SCAN+rVV10 relaxation in VASP, 6 runs (100 atoms): 471 to 978 s each on 16 vCPUs (AMD EPYC, Intel Xeon).", "r²SCAN response to a field in VASP, with no result, 3 runs: 76 to 8,834 s each on 16 vCPUs (AMD EPYC, Intel Xeon).", "r²SCAN+rVV10 elastic constants in VASP, 6 runs (100 atoms): 740 to 1,308 s each on 16 vCPUs (AMD EPYC, Intel Xeon).", "HSE06 levels in VASP, 4 runs (100 atoms): 150 to 231 s each on 16 vCPUs (Intel Xeon).", "r²SCAN optical spectrum in VASP, 4 runs (100 atoms): 535 to 724 s each on 16 vCPUs (AMD EPYC, Intel Xeon).", "r²SCAN response to a field in VASP (100 atoms): 1,565 s on 16 vCPUs (Intel Xeon).", "r²SCAN+rVV10 force constants in VASP (100 atoms): 1,070 s on 16 vCPUs (AMD EPYC)."]}